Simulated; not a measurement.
{"series": "La on Zn in InGaZnO₄", "what_changes": "the dopant's concentration, and with it the shape of its ordered array", "about": "These values are gathered from the members' own records, and the series may have further members that aren't given here. A pair of members is compared in the methods that have both. The methods disagree on it if two put it in opposite orders, each by more than any stated margin, and it's otherwise too close to tell if one is within that margin. Signs are counted likewise. A percentage is null where the mean size is within the margin. Agreement between methods doesn't show that they're right.", "quantities": [{"quantity": "free electrons for each dopant, with holes negative", "methods_and_checks": ["Plane-wave PAW calculations in VASP 6.6.1 (our patched build) of ordered supercells with the undoped lattice, on r²SCAN's structures (with rVV10 in a layered host), with no spin–orbit coupling. Our own script unfolds their bands onto the host's."], "members": [{"member": "6.25% of the Zn sites (7.7×10²⁰ cm⁻³)", "r²SCAN": 1.0, "TASK": 1.0, "LAK": 1.0}, {"member": "11.1% of the Zn sites (1.4×10²¹ cm⁻³)", "HSE06": 1.0, "r²SCAN": 1.0, "TASK": 1.0, "LAK": 1.0}, {"member": "25% of the Zn sites (3.1×10²¹ cm⁻³)", "note": "In HSE06, r²SCAN, TASK and LAK a band edge isn't well defined.", "HSE06": 1.0, "r²SCAN": 1.0, "TASK": 1.0, "LAK": 1.0}], "agreement": {"margin": 0.15, "all methods": {"on_each_member's_sign": {"agree": 3, "disagree": 0}, "on_each_pair's_order": {"agree": 0, "disagree": 0, "too_close_to_tell": 3}}, "TASK against r²SCAN": {"on_each_member's_sign": {"agree": 3, "disagree": 0}, "on_each_pair's_order": {"agree": 0, "disagree": 0, "too_close_to_tell": 3}, "mean_difference": 0.0, "mean_absolute_difference_as_percent_of_the_mean_size": 0.0, "mean_absolute_difference_in_changes_between_members_as_percent_of_their_mean_size": null}, "LAK against r²SCAN": {"on_each_member's_sign": {"agree": 3, "disagree": 0}, "on_each_pair's_order": {"agree": 0, "disagree": 0, "too_close_to_tell": 3}, "mean_difference": 0.0, "mean_absolute_difference_as_percent_of_the_mean_size": 0.0, "mean_absolute_difference_in_changes_between_members_as_percent_of_their_mean_size": null}, "HSE06 against r²SCAN": {"on_each_member's_sign": {"agree": 2, "disagree": 0}, "on_each_pair's_order": {"agree": 0, "disagree": 0, "too_close_to_tell": 1}, "mean_difference": 0.0, "mean_absolute_difference_as_percent_of_the_mean_size": 0.0, "mean_absolute_difference_in_changes_between_members_as_percent_of_their_mean_size": null}}}, {"quantity": "the change in the gap between the host's band edges, at the undoped lattice, in eV", "methods_and_checks": ["Plane-wave PAW calculations in VASP 6.6.1 (our patched build) of ordered supercells with the undoped lattice, on r²SCAN's structures (with rVV10 in a layered host), with no spin–orbit coupling. Our own script unfolds their bands onto the host's. None of these functionals has the carriers' dynamical screening, which narrows a real doped crystal's gap, and only the hybrid has part of their exchange. The gap's narrowing by carriers missed our check: for Si in β-Ga₂O₃ and Zn in GaAs, HSE06 gave only about 12% of that inferred from measurements, and the meta-GGAs about 5%. For 11 isovalent dopants in tetrahedral hosts and In₂O₃, HSE06's change of gap, with the lattice free, always had the measured sign, and a median error of 0.02 eV, or 18% (15 to 34% in the meta-GGAs). It missed our check on the differences between one host's dopants. The array's shape matters. For 147 dopants in two shapes of cell, scaled to one concentration, r²SCAN's change of gap differed by a median of 0.012 eV (28% of it), and for one in ten by over 0.04 eV, or more than its own size. The edges are the host's own, at 0.33 of the way from Γ to Z and at Γ, and each is the mean of any states that the dopant splits, at one k-point of the cell. Its own states, a split-off one or another valley may lie further into the gap."], "members": [{"member": "6.25% of the Zn sites (7.7×10²⁰ cm⁻³)", "r²SCAN": 0.104, "TASK": 0.077, "LAK": 0.114}, {"member": "11.1% of the Zn sites (1.4×10²¹ cm⁻³)", "HSE06": 0.062, "r²SCAN": 0.218, "TASK": 0.185, "LAK": 0.239}, {"member": "25% of the Zn sites (3.1×10²¹ cm⁻³)", "note": "In HSE06, r²SCAN, TASK and LAK a band edge isn't well defined."}], "agreement": {"margin": 0.01, "all methods": {"on_each_member's_sign": {"agree": 2, "disagree": 0}, "on_each_pair's_order": {"agree": 1, "disagree": 0}}, "TASK against r²SCAN": {"on_each_member's_sign": {"agree": 2, "disagree": 0}, "on_each_pair's_order": {"agree": 1, "disagree": 0}, "mean_difference": -0.03, "mean_absolute_difference_as_percent_of_the_mean_size": 18.6, "mean_absolute_difference_in_changes_between_members_as_percent_of_their_mean_size": 5.3}, "LAK against r²SCAN": {"on_each_member's_sign": {"agree": 2, "disagree": 0}, "on_each_pair's_order": {"agree": 1, "disagree": 0}, "mean_difference": 0.0155, "mean_absolute_difference_as_percent_of_the_mean_size": 9.6, "mean_absolute_difference_in_changes_between_members_as_percent_of_their_mean_size": 9.6}}}, {"quantity": "the change in the gap once the lattice is free, in eV", "methods_and_checks": ["Plane-wave PAW calculations in VASP 6.6.1 (our patched build) of ordered supercells with the undoped lattice, on r²SCAN's structures (with rVV10 in a layered host), with no spin–orbit coupling. Our own script unfolds their bands onto the host's. None of these functionals has the carriers' dynamical screening, which narrows a real doped crystal's gap, and only the hybrid has part of their exchange. The gap's narrowing by carriers missed our check: for Si in β-Ga₂O₃ and Zn in GaAs, HSE06 gave only about 12% of that inferred from measurements, and the meta-GGAs about 5%. For 11 isovalent dopants in tetrahedral hosts and In₂O₃, HSE06's change of gap, with the lattice free, always had the measured sign, and a median error of 0.02 eV, or 18% (15 to 34% in the meta-GGAs). It missed our check on the differences between one host's dopants. The array's shape matters. For 147 dopants in two shapes of cell, scaled to one concentration, r²SCAN's change of gap differed by a median of 0.012 eV (28% of it), and for one in ten by over 0.04 eV, or more than its own size. The edges are the host's own, at 0.33 of the way from Γ to Z and at Γ, and each is the mean of any states that the dopant splits, at one k-point of the cell. Its own states, a split-off one or another valley may lie further into the gap. To that is added the undoped host's change of gap, in r²SCAN, under the strain that would free the doped cell."], "members": [{"member": "6.25% of the Zn sites (7.7×10²⁰ cm⁻³)", "r²SCAN": 0.035, "TASK": 0.007, "LAK": 0.044}, {"member": "11.1% of the Zn sites (1.4×10²¹ cm⁻³)", "HSE06": -0.06, "r²SCAN": 0.097, "TASK": 0.063, "LAK": 0.117}, {"member": "25% of the Zn sites (3.1×10²¹ cm⁻³)", "note": "In HSE06, r²SCAN, TASK and LAK a band edge isn't well defined."}], "agreement": {"margin": 0.01, "all methods": {"on_each_member's_sign": {"agree": 0, "disagree": 1, "too_close_to_tell": 1}, "on_each_pair's_order": {"agree": 1, "disagree": 0}}, "TASK against r²SCAN": {"on_each_member's_sign": {"agree": 1, "disagree": 0, "too_close_to_tell": 1}, "on_each_pair's_order": {"agree": 1, "disagree": 0}, "mean_difference": -0.031, "mean_absolute_difference_as_percent_of_the_mean_size": 47.0, "mean_absolute_difference_in_changes_between_members_as_percent_of_their_mean_size": 9.7}, "LAK against r²SCAN": {"on_each_member's_sign": {"agree": 2, "disagree": 0}, "on_each_pair's_order": {"agree": 1, "disagree": 0}, "mean_difference": 0.0145, "mean_absolute_difference_as_percent_of_the_mean_size": 22.0, "mean_absolute_difference_in_changes_between_members_as_percent_of_their_mean_size": 17.7}}}, {"quantity": "the Fermi level's depth into the conduction band, in eV", "methods_and_checks": ["Plane-wave PAW calculations in VASP 6.6.1 (our patched build) of ordered supercells with the undoped lattice, on r²SCAN's structures (with rVV10 in a layered host), with no spin–orbit coupling. Our own script unfolds their bands onto the host's. The rise of the absorption edge, or of the Fermi level over the valence edge, missed our check: for 10 donors in oxides and GaN, HSE06's was always above the measured one, by a median of 0.24 eV, or 82%, and the meta-GGAs' by 0.23 to 0.29 eV. It had the right order in 39 of the 41 pairs of one lab's samples that differ by over 0.05 eV. Between two shapes of cell, for 120 donors and acceptors in r²SCAN, the dopant's effect on the Fermi level differed by a median of 0.006 eV (2% of its depth), and for one in ten by over 0.04 eV (9%). Its effect on the mass differed by under 4% of the mass for nine in ten."], "members": [{"member": "6.25% of the Zn sites (7.7×10²⁰ cm⁻³)", "r²SCAN": 0.974, "TASK": 0.902, "LAK": 0.945}, {"member": "11.1% of the Zn sites (1.4×10²¹ cm⁻³)", "HSE06": 1.336, "r²SCAN": 1.297, "TASK": 1.223, "LAK": 1.266}, {"member": "25% of the Zn sites (3.1×10²¹ cm⁻³)", "note": "In HSE06, r²SCAN, TASK and LAK a band edge isn't well defined.", "HSE06": 1.992, "r²SCAN": 1.855, "TASK": 1.804, "LAK": 1.82}], "agreement": {"margin": 0.03, "all methods": {"on_each_member's_sign": {"agree": 3, "disagree": 0}, "on_each_pair's_order": {"agree": 3, "disagree": 0}}, "TASK against r²SCAN": {"on_each_member's_sign": {"agree": 3, "disagree": 0}, "on_each_pair's_order": {"agree": 3, "disagree": 0}, "mean_difference": -0.0657, "mean_absolute_difference_as_percent_of_the_mean_size": 4.8, "mean_absolute_difference_in_changes_between_members_as_percent_of_their_mean_size": 2.6}, "LAK against r²SCAN": {"on_each_member's_sign": {"agree": 3, "disagree": 0}, "on_each_pair's_order": {"agree": 3, "disagree": 0}, "mean_difference": -0.0317, "mean_absolute_difference_as_percent_of_the_mean_size": 2.3, "mean_absolute_difference_in_changes_between_members_as_percent_of_their_mean_size": 0.7}, "HSE06 against r²SCAN": {"on_each_member's_sign": {"agree": 2, "disagree": 0}, "on_each_pair's_order": {"agree": 1, "disagree": 0}, "mean_difference": 0.088, "mean_absolute_difference_as_percent_of_the_mean_size": 5.6, "mean_absolute_difference_in_changes_between_members_as_percent_of_their_mean_size": 17.6}}}, {"quantity": "the electrons' optical mass, in free electron masses", "methods_and_checks": ["Plane-wave PAW calculations in VASP 6.6.1 (our patched build) of ordered supercells with the undoped lattice, on r²SCAN's structures (with rVV10 in a layered host), with no spin–orbit coupling. Our own script unfolds their bands onto the host's. The masses missed our check against measured plasma energies: for 10 pairs of host and dopant, HSE06's median error was 32%, and the meta-GGAs' 19 to 34%. In HSE06, Mo in In₂O₃ got no mass, and counts as a miss. P in Ge was within 1%, Sn in In₂O₃ about 10% too light, C in GaAs 45% too heavy, and Nb in SrTiO₃ 65% too light. Two labs' masses for Al in ZnO themselves differ by a factor of 1.8. Between two shapes of cell, for 120 donors and acceptors in r²SCAN, the dopant's effect on the Fermi level differed by a median of 0.006 eV (2% of its depth), and for one in ten by over 0.04 eV (9%). Its effect on the mass differed by under 4% of the mass for nine in ten."], "members": [{"member": "6.25% of the Zn sites (7.7×10²⁰ cm⁻³)", "r²SCAN": 0.396, "TASK": 0.405, "LAK": 0.4}, {"member": "11.1% of the Zn sites (1.4×10²¹ cm⁻³)", "HSE06": 0.446, "r²SCAN": 0.47, "TASK": 0.476, "LAK": 0.47}, {"member": "25% of the Zn sites (3.1×10²¹ cm⁻³)", "note": "In HSE06, r²SCAN, TASK and LAK a band edge isn't well defined.", "HSE06": 0.62, "r²SCAN": 0.672, "TASK": 0.665, "LAK": 0.663}], "agreement": {"margin": 0.05, "all methods": {"on_each_member's_sign": {"agree": 3, "disagree": 0}, "on_each_pair's_order": {"agree": 3, "disagree": 0}}, "TASK against r²SCAN": {"on_each_member's_sign": {"agree": 3, "disagree": 0}, "on_each_pair's_order": {"agree": 3, "disagree": 0}, "mean_difference": 0.00267, "mean_absolute_difference_as_percent_of_the_mean_size": 1.4, "mean_absolute_difference_in_changes_between_members_as_percent_of_their_mean_size": 5.8}, "LAK against r²SCAN": {"on_each_member's_sign": {"agree": 3, "disagree": 0}, "on_each_pair's_order": {"agree": 3, "disagree": 0}, "mean_difference": -0.00167, "mean_absolute_difference_as_percent_of_the_mean_size": 0.8, "mean_absolute_difference_in_changes_between_members_as_percent_of_their_mean_size": 4.7}, "HSE06 against r²SCAN": {"on_each_member's_sign": {"agree": 2, "disagree": 0}, "on_each_pair's_order": {"agree": 1, "disagree": 0}, "mean_difference": -0.038, "mean_absolute_difference_as_percent_of_the_mean_size": 6.7, "mean_absolute_difference_in_changes_between_members_as_percent_of_their_mean_size": 13.9}}}, {"quantity": "the electrons' optical mass over that of the undoped host's rigid bands with as many, less one, in %", "methods_and_checks": ["Plane-wave PAW calculations in VASP 6.6.1 (our patched build) of ordered supercells with the undoped lattice, on r²SCAN's structures (with rVV10 in a layered host), with no spin–orbit coupling. Our own script unfolds their bands onto the host's. Between two shapes of cell, for 120 donors and acceptors in r²SCAN, the dopant's effect on the Fermi level differed by a median of 0.006 eV (2% of its depth), and for one in ten by over 0.04 eV (9%). Its effect on the mass differed by under 4% of the mass for nine in ten."], "members": [{"member": "6.25% of the Zn sites (7.7×10²⁰ cm⁻³)", "r²SCAN": 1.0, "TASK": 1.0, "LAK": 2.0}, {"member": "11.1% of the Zn sites (1.4×10²¹ cm⁻³)", "HSE06": -2.0, "r²SCAN": 1.0, "TASK": 1.0, "LAK": 1.0}, {"member": "25% of the Zn sites (3.1×10²¹ cm⁻³)", "note": "In HSE06, r²SCAN, TASK and LAK a band edge isn't well defined.", "HSE06": -2.0, "r²SCAN": 3.0, "TASK": 2.0, "LAK": 3.0}], "agreement": {"margin": 8.0, "all methods": {"on_each_member's_sign": {"agree": 0, "disagree": 0, "too_close_to_tell": 3}, "on_each_pair's_order": {"agree": 0, "disagree": 0, "too_close_to_tell": 3}}, "TASK against r²SCAN": {"on_each_member's_sign": {"agree": 0, "disagree": 0, "too_close_to_tell": 3}, "on_each_pair's_order": {"agree": 0, "disagree": 0, "too_close_to_tell": 3}, "mean_difference": -0.333, "mean_absolute_difference_as_percent_of_the_mean_size": null, "mean_absolute_difference_in_changes_between_members_as_percent_of_their_mean_size": null}, "LAK against r²SCAN": {"on_each_member's_sign": {"agree": 0, "disagree": 0, "too_close_to_tell": 3}, "on_each_pair's_order": {"agree": 0, "disagree": 0, "too_close_to_tell": 3}, "mean_difference": 0.333, "mean_absolute_difference_as_percent_of_the_mean_size": null, "mean_absolute_difference_in_changes_between_members_as_percent_of_their_mean_size": null}, "HSE06 against r²SCAN": {"on_each_member's_sign": {"agree": 0, "disagree": 0, "too_close_to_tell": 2}, "on_each_pair's_order": {"agree": 0, "disagree": 0, "too_close_to_tell": 1}, "mean_difference": -4.0, "mean_absolute_difference_as_percent_of_the_mean_size": null, "mean_absolute_difference_in_changes_between_members_as_percent_of_their_mean_size": null}}}, {"quantity": "the rise of the vertical absorption edge with electrons, at the undoped lattice, in eV", "methods_and_checks": ["Plane-wave PAW calculations in VASP 6.6.1 (our patched build) of ordered supercells with the undoped lattice, on r²SCAN's structures (with rVV10 in a layered host), with no spin–orbit coupling. Our own script unfolds their bands onto the host's. None of these functionals has the carriers' dynamical screening, which narrows a real doped crystal's gap, and only the hybrid has part of their exchange. The rise of the absorption edge, or of the Fermi level over the valence edge, missed our check: for 10 donors in oxides and GaN, HSE06's was always above the measured one, by a median of 0.24 eV, or 82%, and the meta-GGAs' by 0.23 to 0.29 eV. It had the right order in 39 of the 41 pairs of one lab's samples that differ by over 0.05 eV."], "members": [{"member": "6.25% of the Zn sites (7.7×10²⁰ cm⁻³)", "r²SCAN": 1.08, "TASK": 0.981, "LAK": 1.061}, {"member": "11.1% of the Zn sites (1.4×10²¹ cm⁻³)", "HSE06": 1.406, "r²SCAN": 1.523, "TASK": 1.419, "LAK": 1.513}, {"member": "25% of the Zn sites (3.1×10²¹ cm⁻³)", "note": "In HSE06, r²SCAN, TASK and LAK a band edge isn't well defined."}], "agreement": {"margin": 0.03, "all methods": {"on_each_member's_sign": {"agree": 2, "disagree": 0}, "on_each_pair's_order": {"agree": 1, "disagree": 0}}, "TASK against r²SCAN": {"on_each_member's_sign": {"agree": 2, "disagree": 0}, "on_each_pair's_order": {"agree": 1, "disagree": 0}, "mean_difference": -0.101, "mean_absolute_difference_as_percent_of_the_mean_size": 7.8, "mean_absolute_difference_in_changes_between_members_as_percent_of_their_mean_size": 1.1}, "LAK against r²SCAN": {"on_each_member's_sign": {"agree": 2, "disagree": 0}, "on_each_pair's_order": {"agree": 1, "disagree": 0}, "mean_difference": -0.0145, "mean_absolute_difference_as_percent_of_the_mean_size": 1.1, "mean_absolute_difference_in_changes_between_members_as_percent_of_their_mean_size": 2.0}}}, {"quantity": "the lattice's mean linear strain over the dopants' density, in Å³", "methods_and_checks": ["r²SCAN in VASP 6.6.1 (our patched build): the stress of an ordered supercell, relaxed at the undoped lattice, over the host's stiffness. Against measured lattices, for 17 dopants in Si, Ge, diamond, GaAs, GaSb and two oxides, the median error in the strain over the dopants' density was 0.25 Å³, or 9%, with every sign right, which passed our check. In those oxides, Nb's in SrTiO₃ was 1% too large, and Sn's in In₂O₃ 37% too small. It has no layered host."], "members": [{"member": "6.25% of the Zn sites (7.7×10²⁰ cm⁻³)", "r²SCAN": 6.44}, {"member": "11.1% of the Zn sites (1.4×10²¹ cm⁻³)", "r²SCAN": 6.45}, {"member": "25% of the Zn sites (3.1×10²¹ cm⁻³)", "note": "In HSE06, r²SCAN, TASK and LAK a band edge isn't well defined.", "r²SCAN": 6.68}]}]}